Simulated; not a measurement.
{"formula": "SrWO4", "space_group": "I4_1/a", "property": "large polarons", "method": {"name": "r²SCAN, by Fröhlich's model and Feynman's solution of it, from the band masses, the Born charges and the vibrations at Γ", "program": "dft", "known_error": "In our tests on six simple semiconductors and halides, the electrons' coupling lay within 20% of the value that follows from measurements in five (listed by Devreese, arXiv:cond-mat/0004497) and was half of it in CuCl (whose measured phonon we took from memory), and holes, edges of d or f bands and compounds of Pb, Bi or Po weren't tested."}, "notes": ["Spin–orbit coupling is left out. Where the edge is made of the p, d or f levels of W, it can change a mass severalfold, and the other values change with the mass.", "Masses are in electron masses, at the polar phonons' energy from each band edge, and α is the Fröhlich coupling. The model leaves out short-range forces, which can trap a carrier whatever its α.", "The remaining notes are on the crystal's structure and ground state.", "In a wide-gap oxide of Ti, V, Nb, Ta, Mo or W, the gap in r²SCAN is typically 0 to 15% below the measured edge of absorption, by our tests."], "caution": "Some of these results are doubtful; see the notes after them.", "values": {"electron_frohlich_coupling": 5.87, "electron_polaron_binding_meV": null, "electron_polaron_mass_m_e": null, "hole_frohlich_coupling": 5.93, "hole_polaron_binding_meV": null, "hole_polaron_mass_m_e": null, "mean_longitudinal_polar_phonon_meV": 48}, "structure": {"origin_choice": 2, "cell": {"a": 5.431, "c": 11.936}, "sites": [["Sr", "4a", 0, 0.25, 0.125], ["W", "4b", 0, 0.25, 0.625], ["O", "16f", 0.1411, 0.015, 0.7076]], "relaxed_in": "r²SCAN", "starting_structure": "a calculated one from the Materials Project"}, "ground_state": {"method": "r²SCAN", "program": "dft", "energy_above_hull_meV_per_atom": 0, "magnetic_order": "none"}, "notes_on_the_results": {"notes": ["ε∞ is 3.34 and ε₀ is 8.67, and 1/ε∞ − 1/ε₀, as a mean over directions, is 0.183. The longitudinal polar modes that screen most lie between 22 and 112 meV. One mean stands for them only roughly.", "Electrons, at Γ: the conductivity mass is 3.0, and α uses ⟨√m⟩² = 3.3. Summed over the polar modes, α is 5.87, and with a mean phonon of 48 meV the length √(ħ/2mω) is 4.9 Å. The polaron is bound by 314 meV, and its mass is 30. With the band's anisotropy, the coupling is taken to add to the polaron's mass as α = 6.51 would in a round band. By direction and band, the masses run from about 2.3 to 7.3 or more, so one mass stands for them only roughly. The polaron's binding and mass count as no value, since so strongly coupled a carrier may well trap itself and hop, which a large polaron's model doesn't describe. Another valley, 0.15 eV further from the gap, is left out.", "Holes, at Γ: the conductivity mass is 3.0, and α uses ⟨√m⟩² = 3.4, over 2 bands. Summed over the polar modes, α is 5.93, and with a mean phonon of 48 meV the length √(ħ/2mω) is 4.9 Å. The polaron is bound by 318 meV, and its mass is 42. With the band's anisotropy, the coupling is taken to add to the polaron's mass as α = 6.94 would in a round band. The bands' mixing, which is left out, would make the polaron heavier. By direction and band, the masses run from about 1.3 to 12 or more, so one mass stands for them only roughly. The polaron's binding and mass count as no value, since so strongly coupled a carrier may well trap itself and hop, which a large polaron's model doesn't describe."]}, "run_times": {"this_property": ["r²SCAN DFPT Γ-point phonons, permittivity and Born charges with their ground state (12 atoms, 75 k-points): 3.2 min on 16 vCPUs (AMD EPYC).", "r²SCAN single point with band energies, 4 runs (12 atoms, 75 k-points): from 3 s (bands at 15 k-points) to 16 s (bands at 49 k-points) on 4 vCPUs, summing to 36 s.", "Together these used 54 vCPU-minutes."]}}